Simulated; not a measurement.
{"formula": "Nd(NH2SO3)3·2H2O", "space_group": "P-1", "property": "band gap", "method": {"name": "HSE06, without phonons or spin–orbit coupling", "program": "our DFT code", "known_error": "In our tests on 19 crystals other than halides to which it gave over 6 eV, HSE06 missed the measured gap, mostly an edge of absorption, by 0.65 eV on average, and was usually too narrow."}, "notes": ["Real 4f levels can lie within the gap, and absorb light below it.", "Coordinates of k are in the reciprocal axes of the conventional cell.", "The remaining notes are on the crystal's structure and ground state.", "Nd is calculated as trivalent, with its 4f electrons held in the core, so their moment and levels are left out. Its PAW file is pslibrary's, regenerated with an added f projector that was set by agreement with VASP."], "structure": {"cell": {"a": 7.772, "b": 8.958, "c": 9.172, "alpha": 118, "beta": 94.42, "gamma": 92.16}, "sites": [["Nd", "2i", 0.2227, 0.3763, 0.2147], ["N", "2i", 0.2183, 0.9113, 0.2529], ["N", "2i", 0.2344, 0.3275, 0.6945], ["N", "2i", 0.3211, 0.8669, 0.736], ["H", "2i", 0.1232, 0.9742, 0.3239], ["H", "2i", 0.1341, 0.2396, 0.6236], ["H", "2i", 0.193, 0.4462, 0.7517], ["H", "2i", 0.2823, 0.019, 0.1362], ["H", "2i", 0.3054, 0.0197, 0.964], ["H", "2i", 0.3185, 0.8987, 0.3245], ["H", "2i", 0.3309, 0.3226, 0.8777], ["H", "2i", 0.3871, 0.7847, 0.7624], ["H", "2i", 0.3946, 0.9032, 0.6686], ["H", "2i", 0.5098, 0.3454, 0.9878], ["S", "2i", 0.1364, 0.768, 0.6215], ["S", "2i", 0.1379, 0.7236, 0.1049], ["S", "2i", 0.3944, 0.3223, 0.5847], ["O", "2i", 0.0299, 0.2431, 0.9519], ["O", "2i", 0.0356, 0.7433, 0.738], ["O", "2i", 0.0665, 0.8824, 0.5654], ["O", "2i", 0.1177, 0.6075, 0.1757], ["O", "2i", 0.1709, 0.6039, 0.4859], ["O", "2i", 0.2608, 0.6694, 0.9817], ["O", "2i", 0.3119, 0.0906, 0.0849], ["O", "2i", 0.3226, 0.2866, 0.4183], ["O", "2i", 0.3842, 0.3407, 0.9864], ["O", "2i", 0.4975, 0.1881, 0.5778], ["O", "2i", 0.4833, 0.4931, 0.6796]], "relaxed_in": "r²SCAN+rVV10", "starting_structure": "a calculated one from the Materials Project"}, "values": {"band_gap_eV": 7.47, "gap_type": "indirect", "valence_top_at": "zone-boundary point k = (0, 0.5, 0)", "conduction_bottom_at": "Γ", "least_direct_gap_eV": 7.53, "least_direct_gap_at": "Γ"}, "ground_state": {"method": "r²SCAN+rVV10", "program": "our DFT code", "energy_above_hull_meV_per_atom": 87, "band_gap_eV": 6.19, "magnetic_order_without_4f_moments": "none"}, "run_times": {"this_property": ["Our DFT code, HSE06 single point with band energies (56 atoms, 12 k-points, bands at 7 k-points): 8.1 min on 16 vCPUs (AMD EPYC)."]}}